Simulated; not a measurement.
{"formula": "BaCmF5", "space_group": "C2/c", "property": "band gap", "method": {"name": "HSE06, without phonons or spin–orbit coupling, but for the values that name the coupling", "program": "dft", "known_error": "We have no test on such magnets, and in our tests on four magnetic dioxides of actinides HSE06 missed the measured gap by 0.3 eV on average."}, "notes": ["Whether the gap is direct is judged in the zone of the magnetic cell, which is twice as large as the crystal's primitive cell and folds its bands.", "That is with the moments along c, and is only an estimate, since a magnet's band edges may be other states in the two methods.", "The remaining notes are on the crystal's structure and ground state.", "Nearly all the compounds of Cm from which the hull is built are copies of like elements' compounds, so a missing competing phase is likelier than usual.", "r²SCAN can choose the wrong magnetic order, or give one to a crystal that really has none."], "values": {"band_gap_eV": 7.24, "gap_type": "direct", "least_direct_gap_eV": 7.24, "band_gap_with_spin_orbit_eV": 6.37}, "structure": {"cell": {"a": 4.49, "b": 16.518, "c": 6.007, "beta": 92.72}, "sites": [["Ba", "4e", 0, 0.1753, 0.25], ["Cm", "4e", 0, 0.4245, 0.25], ["F", "4e", 0, 0.8766, 0.25], ["F", "8f", 0.0097, 0.3125, 0.0039], ["F", "8f", 0.2325, 0.4627, 0.5982]], "relaxed_in": "r²SCAN", "starting_structure": "a guess, made by putting other elements into another crystal's structure, with its cell estimated from like compounds, by learned potentials and a fit to DFT's volumes"}, "ground_state": {"method": "r²SCAN", "program": "dft", "energy_above_hull_meV_per_atom": 20, "band_gap_eV": 4.84, "band_gap_with_spin_orbit_eV": 3.97, "magnetic_order": "antiferromagnetic"}, "notes_on_the_results": {"notes": ["The gap with spin–orbit coupling is HSE06's, less the 0.87 eV that the coupling takes from the gap in r²SCAN on this structure."]}, "run_times": {"this_property": ["HSE06 single point with band energies (28 atoms, 12 k-points, bands at 6 k-points, spin-polarised): 14 min on 16 vCPUs (Intel Xeon)."]}}